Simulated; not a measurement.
{"formula": "BaPt3Si", "space_group": "P4mm", "property": "orbital make-up of the electronic states", "method": {"name": "r²SCAN, with Löwdin's projections of the states", "program": "our DFT code", "known_error": "In our tests on 61 crystals, our DFT code and VASP agreed within 0.05 eV on a centre and 1 point on a share nine times in ten, but another choice of orbitals often changes a share by 10 to 60% of itself, and typically moves a centre by 0.1 eV, or by 0.3 for an early metal's d and 0.7 for a metal's p."}, "notes": ["Our DFT code projects the states on free atoms' orbitals, made orthogonal by Löwdin's method, and our own script averages over energy, so counts and shares are approximate.", "A shell's centre is the mean energy of the middle 80% of its filled states, over all its element's atoms, and its marks are the means around their 10% and 90% points. Its count includes its share of the bonds, so a formally empty shell has one too.", "Energies are from the Fermi level, and states are counted down to −12 eV, or −17 for Ba 5p and Si 3p. A shell may have gaps between its marks, so its centre is a mean and needn't be a level. Weight in a distant band can pull a mark far out, and the centre too.", "Densities of states are of both spins, and are converged to about 5%, except beside narrow peaks and in dips. Those at the Fermi level are averaged over about 0.1 eV, so beside a steep edge they take in its tail.", "The rest of the states lies in shells that aren't named, such as most elements' outer s, or in no orbital, as between the atoms. Most metals' empty p shells aren't projected on, so their neighbours' counts and shares take in part of that weight.", "The empty d shell of Ba is projected on for the shares, and not for the counts.", "The d shell of Ba is wide enough to take in part of the neighbours' states, so its weight at the Fermi level can be too high.", "These states are calculated without spin–orbit coupling, which would split Ba 5p and Pt 5d."], "values": {"filled_shells": {"Ba 5p": {"electrons_per_atom": 6.0, "centre_eV": -12.99, "lower_mark_eV": -13.3, "upper_mark_eV": -10.6}, "Pt 5d": {"electrons_per_atom": 9.1, "centre_eV": -3.41, "lower_mark_eV": -5.5, "upper_mark_eV": -1.9}, "Si 3p": {"electrons_per_atom": 2.9, "centre_eV": -4.52, "lower_mark_eV": -7.3, "upper_mark_eV": -1.4}}, "states_at_the_fermi_level_per_eV_per_atom": 0.19, "mean_states_per_eV_per_atom_in_ranges_from_the_fermi_level": {"−1.5 to 0 eV": 0.3, "−0.3 to 0 eV": 0.12, "0 to 0.3 eV": 0.48, "0 to 1.5 eV": 0.45}, "shares_at_the_fermi_level_percent": {"Pt 5d": 43, "Si 3p": 19, "Ba 5d": 14, "the rest": 25}, "states_at_the_fermi_level_per_eV_per_atom_of_its_element": {"Ba 5d": 0.13, "Pt 5d": 0.13, "Si 3p": 0.18}}, "structure": {"cell": {"a": 4.25, "c": 5.462}, "sites": [["Ba", "1a", 0, 0, 0], ["Pt", "1b", 0.5, 0.5, 0.1309], ["Pt", "2c", 0.5, 0, 0.493], ["Si", "1b", 0.5, 0.5, 0.7005]], "relaxed_in": "r²SCAN", "starting_structure": "a calculated one, made by putting other elements into a structure from the Materials Project or the Crystallography Open Database and relaxing it with the learned potential PET-OMat"}, "ground_state": {"method": "r²SCAN", "program": "our DFT code", "energy_above_hull_meV_per_atom": 21, "magnetic_order": "none"}, "notes_on_the_results": {"notes": ["Within 1.5 eV of the Fermi level the density of states, per eV and atom and averaged over about 0.1 eV, is highest (0.58) at −1.20 eV. It stays above half of that from −1.48 to −0.78 eV. Within 1.5 eV of the Fermi level it is lowest (0.096) at −0.35 eV."]}, "run_times": {"this_property": ["Our DFT code, r²SCAN single point with density of states, 2 runs (5 atoms, 567 k-points, 3,072-point k-mesh for the density of states): 43 to 46 s each on 4 vCPUs (AMD EPYC).", "Of these, the runs added for the analysis of the shells (methods run: r²SCAN) used 3.1 vCPU-minutes.", "Of these, the runs added for the analysis of the Fermi level (methods run: r²SCAN) used 2.9 vCPU-minutes.", "A calculation may also rest on runs that weren't added for it."]}}